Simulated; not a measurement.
{"formula": "Hf3Pd2Cu", "space_group": "P4/mmm", "property": "electric field gradients and quadrupole couplings", "method": {"name": "r²SCAN", "program": "our DFT code", "known_error": "In our tests on 74 crystals, 83 quadrupole couplings of various elements lay typically 10% from the measured ones, and within 25% four times in five, though small ones can be far off."}, "notes": ["The gradients are for atoms at rest. Vzz is the tensor's principal value of largest size. A coupling is the size of eQVzz/h, for the isotope's tabulated quadrupole moment Q (Stone, IAEA, INDC(NDS)-0833, 2021). A site's number counts its element's sites in the structure's order.", "Spin–orbit coupling is left out, which can move the gradients at and beside Hf. In our tests it moved some heavy elements' by next to nothing, and Bi's in Bi₂Se₃ by over half.", "The gradient at Pd is what is left of large parts that cancel. In our repeats of gradients over 0.3 × 10²¹ V/m² that passed our other checks, our DFT code's and VASP's sizes differed by over a quarter at 3 of 36 sites of Pd and 12 of 55 of Pt."], "caution": "Some of these results are doubtful; see the notes after them.", "values": {"sites": {"Hf1": {"Vzz_1e21_V_per_m2": 2.19, "asymmetry": 0.0, "isotope": "177Hf", "quadrupole_coupling_size_MHz": 178, "highest_NQR_line_MHz": 38.2}, "Hf2": {"Vzz_1e21_V_per_m2": 1.14, "asymmetry": 0.0, "isotope": "177Hf", "quadrupole_coupling_size_MHz": 93.1, "highest_NQR_line_MHz": 19.9}, "Pd": {"Vzz_1e21_V_per_m2": -2.36, "asymmetry": 0.0, "isotope": "105Pd", "quadrupole_coupling_size_MHz": 37.7, "highest_NQR_line_MHz": 11.3}, "Cu": {"Vzz_1e21_V_per_m2": 2.34, "asymmetry": 0.0, "Vzz_axis": "along c", "isotope": "63Cu", "quadrupole_coupling_size_MHz": 12.5, "highest_NQR_line_MHz": 6.24}}}, "structure": {"cell": {"a": 3.326, "c": 9.544}, "sites": [["Hf", "1a", 0, 0, 0], ["Hf", "2g", 0, 0, 0.3398], ["Pd", "2h", 0.5, 0.5, 0.1694], ["Cu", "1d", 0.5, 0.5, 0.5]], "relaxed_in": "r²SCAN", "starting_structure": "a calculated one from the Alexandria database"}, "ground_state": {"method": "r²SCAN", "program": "our DFT code", "energy_above_hull_meV_per_atom": 95, "magnetic_order": "none"}, "notes_on_the_results": {"notes": ["By Löwdin's projections, Cu's d orbitals hold 9.63 electrons, and dxy + dx²−y² − (dxz + dyz)/2 − dz² is 0.00, with z along the axis of Vzz. These counts move charge from anions to cations, so they compare only between sites with like neighbours, and to about 0.03 electron. A positive imbalance makes Vzz more positive, but uneven p orbitals, which aren't counted, often outweigh it.", "At Hf1, Hf2 and Pd, a coarser mesh of k-points may change the gradient by up to a quarter, or by 0.04 × 10²¹ V/m² where it is small."]}, "run_times": {"this_property": ["Our DFT code, r²SCAN single point with electric field gradients (6 atoms, 3,888 k-points): 20 s on 16 vCPUs (AMD EPYC).", "Our DFT code, r²SCAN single point with electric field gradients (6 atoms, 1,800 k-points): 49 s on 4 vCPUs (Intel Xeon).", "Our DFT code, r²SCAN single point (6 atoms, 864 k-points): 35 s on 4 vCPUs (Intel Xeon).", "Together these used 11 vCPU-minutes."]}}